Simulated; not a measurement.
{"formula": "AgScP2Se6", "space_group": "P-31c", "property": "point defect", "of": {"defect": "Br on Se's site"}, "method": {"name": "r²SCAN+rVV10 supercell at one k-point, searched from several starting structures in PBEsol, corrected for its size, and set against HSE06's band edges", "program": "VASP 6.6.1, with our DFT code for the band edges and the permittivity, and pydefect 0.10.1 for the correction", "known_error": "Twenty donors' levels were 0.15 eV from measured ones on average, but the seven deeper than 0.1 eV were 0.4 off and the worst 1.4; formation energies were 0.5 eV off for Schottky and Frenkel pairs, nearly all in halides, and a like calculation of neutral oxygen vacancies was 0.8 eV off."}, "notes": ["Charges from +1 to −1 were calculated, in a supercell of 60 atoms whose images lie 11.2 Å apart. There, at one mean-value k-point, away from Γ, VASP relaxed twelve defect structures with PBEsol, and then, with r²SCAN+rVV10, the best at each charge that the defect held. A relaxation stops, often at its first step in the second functional, once it is predicted to gain under 4 meV more in the first or 8 meV in the second, and that gain is counted. One that runs out of steps may have up to 50 meV left. The size correction (after Kumagai and Oba) uses a static permittivity of 6.2 to 14.7 by axis.", "The remaining notes are on the crystal's structure and ground state.", "r²SCAN+rVV10 puts Cu's and Ag's filled d levels too high, so such a compound's gap is typically 0.6 to 1.1 eV too narrow, and can close."], "caution": "Some of these results are doubtful; see the notes after them.", "values": {"host_band_gap_eV": 2.39, "stable_charges": [1, 0, -1], "transition_levels": [{"charges": "+1/0", "above_valence_band_eV": 0.94, "below_conduction_band_eV": 1.44}, {"charges": "0/-1", "above_valence_band_eV": 0.97, "below_conduction_band_eV": 1.41}], "formation_energy_with_fermi_level_at_valence_band_top_eV": {"+1": 0.41, "0": 1.35, "-1": 2.33}, "formation_energy_with_fermi_level_in_mid_gap_eV": 1.13, "growth_for_these_energies": {"favours_the_defect": "most", "chemical_potentials_from_elements_at_0_K_eV": {"Br": -1.08, "Se": -0.26}, "in_equilibrium_with": ["Br₂ gas at 1000 K and 1 bar", "solid Ag₂PSe₃ from the Materials Project", "solid Ag₃P₁₁ from the Materials Project", "solid ScBr₃ (structure by analogy)"]}, "unpaired_electrons": {"+1": 0, "0": 1, "-1": 0}, "capture_of_a_carrier": {"charge_before": 0, "captures": "electron", "zero_phonon_line_eV": 1.41, "relaxation_energy_eV": 0.77, "mean_phonon_energy_meV": 20, "huang_rhys_factor": 39.1, "classical_barrier_to_nonradiative_capture_eV": 0.14, "emission_peak_if_radiative_eV": 0.65, "emission_width_at_300_K_eV": 0.48}}, "structure": {"cell": {"a": 6.465, "c": 13.42}, "sites": [["Ag", "2c", "1/3", "2/3", 0.25], ["Sc", "2a", 0, 0, 0.25], ["P", "4f", "1/3", "2/3", 0.6668], ["Se", "12i", 0.0212, 0.3308, 0.6194]], "relaxed_in": "r²SCAN+rVV10", "starting_structure": "a calculated one from the Materials Project"}, "ground_state": {"method": "r²SCAN+rVV10", "program": "our DFT code", "energy_above_hull_meV_per_atom": 0, "magnetic_order": "none"}, "notes_on_the_results": {"notes": ["Aligned by the mean electrostatic potential, HSE06's valence-band top lies 0.34 eV below r²SCAN+rVV10's, and its conduction-band bottom 0.32 eV above r²SCAN+rVV10's, whose gap is 1.73 eV with the supercell's settings. Unless it is said below, a deep level stays put while those edges move, so its depth changes by that edge's shift.", "At a charge of +1, it has 1 P at 2.36 Å and 1 Sc at 2.80 Å, where Se had 1 P at 2.19 Å and 1 Sc at 2.72 Å. At a charge of 0, with one unpaired electron and 68% of the atoms' spin on one P, one Br and one Se, it has 1 Sc at 2.58 Å and 1 P at 2.78 Å, where Se had 1 P at 2.19 Å and 1 Sc at 2.72 Å, and lies 0.4 Å off the site. At a charge of −1, it has 1 Sc at 2.52 Å and 1 Ag at 2.98 Å, where Se had 1 P at 2.19 Å, 1 Sc at 2.72 Å and 1 Ag at 2.89 Å (of which 1 P is now 3.55 Å away), and one P atom has moved 1.2 Å away from the defect's site.", "At a charge of 0 the defect can capture an electron from the conduction-band bottom, which frees 1.41 eV. The atoms then move, by 12.0 amu^½ Å in mass-weighted distance, and give 0.77 eV to phonons, so the emission peaks at 0.65 eV. Of that relaxation, 0.09 eV is the correction for the cell's size, mostly for the ions' polarisation beyond it. The motion and its forces are only those within the cell. By the forces that set off that motion, the phonons' mean energy is 20 meV, and so the Huang–Rhys factor is 39. That makes the band 0.29 eV wide at half its height in the cold, and 0.48 eV at 300 K. The two states' parabolas cross 0.14 eV up, which is the classical barrier to capture without light. Any error in HSE06's gap passes into these energies. Stiff modes rule the phonons' mean energy, so the Huang–Rhys factor is a lower bound. The electron is taken from its band's edge, though by this method it first traps itself in this crystal, by perhaps 0.15 eV, which would lower the zero-phonon line by as much. In our tests in GaN, this method's emission peaks were 0.15 to 0.9 eV too low.", "Br₂ is taken as no richer than at 1000 K and 1 bar, and all else is at 0 K. With the Fermi level less than 0.06 eV below the conduction-band bottom its energy is below zero, so it would form until it had pushed the Fermi level back.", "The charge 0 is stable by only 0.01 eV, which is within this method's error, so it may not be stable at all. Only the nearest neighbours are listed, so longer bonds may be left out."]}, "run_times": {"this_property": ["Our DFT code, r²SCAN single point, 2 runs (20 atoms): 22 s (32 k-points) and 36 s (108 k-points) on 4 vCPUs (AMD EPYC).", "Our DFT code, r²SCAN single point with band energies, 3 runs (20 atoms, 32 k-points): from 12 s (bands at 40 k-points) to 18 s (bands at 45 k-points) on 16 vCPUs (AMD EPYC), summing to 43 s.", "Our DFT code, r²SCAN single point with band energies (20 atoms, 48 k-points, bands at 4 k-points): 37 s on 4 vCPUs (AMD EPYC).", "Our DFT code, HSE06 single point with band energies (20 atoms, 32 k-points, bands at 3 k-points): 3.2 min on 16 vCPUs (AMD EPYC).", "Our DFT code, r²SCAN DFPT Γ-point phonons, permittivity and Born charges with their ground state (20 atoms, 48 k-points, further k-points of its own for the field's response): 2.1 min on 16 vCPUs (AMD EPYC).", "pydefect, finite-size charge corrections, 13 runs: 2 to 3 s each on 4 vCPUs, summing to 32 s.", "Its runs, timed or not, include those on the perfect crystal, and any on an element, but not those behind its hull of competing phases."]}}